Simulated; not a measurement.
{"formula": "Li2CaRuCl8", "space_group": "P-1", "property": "magnetic ground state among collinear orders", "method": {"name": "r²SCAN+rVV10", "program": "dft", "known_error": "On insulators without a U in our tests, it told rightly whether a magnet has a net moment or is an antiferromagnet in 124 of 135, missed measured ordered moments by 0.4 μB on average, and gave an order to 9 of 22 that really have none. Its competing phases and elements may have used any of our builds. Put on one zero, their energies agreed within 0.13 meV per atom in nine of ten, but about one magnetic run in fifty ended in another state."}, "notes": ["The moments are spins alone, and a site's is that within a sphere whose radius is about 0.4 of its atom's shortest bond. That holds only a third to three quarters of a 4d or 5d ion's spin.", "A label such as Cl2 counts that element's sites, in the structure's order.", "Without a U, the gap in r²SCAN+rVV10 of a compound with moments on an open d shell can be several times too narrow."], "caution": "Some of these results are doubtful; see the notes after them.", "structure": {"cell": {"a": 6.22, "b": 6.309, "c": 7.736, "alpha": 69.71, "beta": 87.72, "gamma": 77.86}, "sites": [["Li", "2i", 0.456, 0.3318, 0.191], ["Ca", "1a", 0, 0, 0], ["Ru", "1b", 0, 0, 0.5], ["Cl", "2i", 0.0852, 0.2582, 0.2114], ["Cl", "2i", 0.1323, 0.2157, 0.6506], ["Cl", "2i", 0.3429, 0.7696, 0.5228], ["Cl", "2i", 0.4043, 0.7336, 0.0727]], "relaxed_in": "r²SCAN+rVV10", "starting_structure": "a calculated one from the Alexandria database"}, "values": {"magnetic_order": "antiferromagnetic", "kind_of_order_is_decided_in_this_method": true, "net_moment_μB_per_formula_unit": 0.0, "site_moments_μB": {"Ru": [1.28, -1.28], "Cl2": [0.03, -0.03], "Cl3": [0.11, -0.11]}, "list_of_orders": [{"order": "the ground state's order (spins opposed in all of the Ru–Ru pairs at 6.22 Å, none at 6.31 Å and none at 7.74 Å)", "energy_meV_per_magnetic_atom": -5.7}, {"order": "spins opposed in all of the Ru–Ru pairs at 6.22 Å, none at 6.31 Å and all at 7.74 Å", "energy_meV_per_magnetic_atom": -5.6}, {"order": "spins opposed in all of the Ru–Ru pairs at 6.22 Å, all at 6.31 Å and all at 7.74 Å", "energy_meV_per_magnetic_atom": -4.0}, {"order": "spins opposed in all of the Ru–Ru pairs at 6.22 Å, all at 6.31 Å and none at 7.74 Å", "energy_meV_per_magnetic_atom": -3.9}, {"order": "parallel spins", "energy_meV_per_magnetic_atom": 0}]}, "ground_state": {"method": "r²SCAN+rVV10", "program": "dft", "energy_above_hull_meV_per_atom": 49}, "notes_on_the_results": {"notes": ["By their coarse meshes of k-points, the list's energies can be several meV off.", "Spins are opposed in all of the Ru–Ru pairs at 6.22 Å and in none at 6.31 Å. The spins form alternating (100) layers, 6.1 Å apart. With its spins parallel, the net moment is 2.00 μB per formula unit, which counts the spin outside the spheres too.", "This is the lowest state found from nine collinear starts. The list's distances and energies, per Ru, are from rougher runs with fewer k-points, on the structure relaxed from parallel spins. With the full k-points, and relaxed only where that promised a gain, this state lies 5.7 meV per Ru below parallel spins. Relaxing this order promised next to no gain, so its structure is the one to which the parallel start relaxed. The list leaves out further states, from −0.1 up.", "The ground state leaves out spin–orbit coupling, which is strong on Ru, and can change or remove the moments, and with them the order and any gap."]}}